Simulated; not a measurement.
{"formula": "Cs2RbAl3F12", "space_group": "R-3m", "property": "electric field gradients and quadrupole couplings", "method": {"name": "r²SCAN", "program": "dft", "known_error": "In our tests on 74 crystals, 83 quadrupole couplings of various elements lay typically 10% from the measured ones, and within 25% four times in five, though small ones can be far off."}, "notes": ["The gradients are for atoms at rest. Vzz is the tensor's principal value of largest size. A coupling is the size of eQVzz/h, for the isotope's tabulated quadrupole moment Q (Stone, IAEA, INDC(NDS)-0833, 2021). A site's number counts its element's sites in the structure's order.", "The remaining notes are on the crystal's structure and ground state.", "The gap of a halide in r²SCAN is typically 25 to 35% too narrow, by our tests."], "structure": {"cell": {"a": 7.08, "c": 19.036}, "sites": [["Cs", "6c", 0, 0, 0.3829], ["Rb", "3a", 0, 0, 0], ["Al", "9d", 0.5, 0, 0.5], ["F", "18h", 0.1243, 0.8757, 0.1559], ["F", "18h", 0.1463, 0.8537, 0.7424]], "relaxed_in": "r²SCAN", "starting_structure": "a calculated one from the Alexandria database"}, "values": {"sites": {"Cs": {"Vzz_1e21_V_per_m2": -6.41, "asymmetry": 0.0, "isotope": "133Cs", "quadrupole_coupling_size_MHz": 0.532, "highest_NQR_line_MHz": 0.114}, "Rb": {"Vzz_1e21_V_per_m2": 1.12, "asymmetry": 0.0, "isotope": "87Rb", "quadrupole_coupling_size_MHz": 3.63, "highest_NQR_line_MHz": 1.82}, "Al": {"Vzz_1e21_V_per_m2": -3.25, "asymmetry": 0.08, "Vzz_axis": "towards a neighbouring F", "isotope": "27Al", "quadrupole_coupling_size_MHz": 11.5, "highest_NQR_line_MHz": 3.45}, "F1": {"Vzz_1e21_V_per_m2": 9.98, "asymmetry": 0.33}, "F2": {"Vzz_1e21_V_per_m2": 6.92, "asymmetry": 0.2}}}, "ground_state": {"method": "r²SCAN", "program": "dft", "energy_above_hull_meV_per_atom": 0, "magnetic_order": "none"}, "notes_on_the_results": {"notes": ["Among the atoms of Al, Vzz lies along 3 different directions.", "By Löwdin's projections, Al's p orbital along the axis of Vzz holds 0.38 electrons, and the two across it 0.36 each on average. These counts move charge from anions to cations, so they compare only between sites with like neighbours, and to about 0.03 electron. In our tests an imbalance of under 0.2 electron followed the gradient poorly."]}, "run_times": {"this_property": ["r²SCAN single point with electric field gradients (18 atoms, 162 k-points): 18 s on 4 vCPUs (Intel Xeon).", "r²SCAN single point (18 atoms, 162 k-points): 27 s on 4 vCPUs (Intel Xeon).", "Together these used 3.0 vCPU-minutes."]}}